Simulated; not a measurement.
{"formula": "Rb3Sb2OCl10", "space_group": "I4/mmm", "property": "orbital make-up of the electronic states", "method": {"name": "r²SCAN+rVV10, with Löwdin's projections of the states", "program": "our DFT code", "known_error": "In our tests on 61 crystals, our DFT code and VASP agreed within 0.05 eV on a centre and 1 point on a share nine times in ten, but another choice of orbitals often changes a share by 10 to 60% of itself, and typically moves a centre by 0.1 eV, or by 0.3 for an early metal's d and 0.7 for a metal's p."}, "notes": ["Our DFT code projects the states on free atoms' orbitals, made orthogonal by Löwdin's method, and our own script averages over energy, so counts and shares are approximate.", "A shell's centre is the mean energy of the middle 80% of its filled states, over all its element's atoms, and its marks are the means around their 10% and 90% points. Its count includes its share of the bonds, so a formally empty shell has one too.", "What a shell has below the lowest energy that is counted, as in the 2s bands of N, O and F, is left out, so its count can be short.", "Energies are from the Fermi level, and states are counted down to −12 eV, or −17 for Rb 4p and Sb 5s. A shell may have gaps between its marks, so its centre is a mean and needn't be a level. Weight in a distant band can pull a mark far out, and the centre too.", "Densities of states are of both spins, and are converged to about 5%, except beside narrow peaks and in dips. Those at the Fermi level are averaged over about 0.1 eV, so beside a steep edge they take in its tail.", "The empty d shell of Rb isn't projected on, though those of Ca, Sr and Ba are. So the other atoms' figures take in part of that weight, and can read up to about a fifth higher than they would beside one of those three.", "The rest of the states lies in shells that aren't named, such as most elements' outer s, or in no orbital, as between the atoms. Most metals' empty p shells aren't projected on, so their neighbours' counts and shares take in part of that weight.", "These states are calculated without spin–orbit coupling, which would split Rb 4p and Sb 5p."], "caution": "The crystal's structure or ground state is in some doubt; see the notes after the results.", "values": {"filled_shells": {"Rb 4p": {"electrons_per_atom": 6.0, "centre_eV": -10.36, "lower_mark_eV": -10.5, "upper_mark_eV": -10.3}, "Sb 5s": {"electrons_per_atom": 1.3, "centre_eV": -9.97, "lower_mark_eV": -16.6, "upper_mark_eV": -2.2}, "Sb 5p": {"electrons_per_atom": 1.4, "centre_eV": -5.78, "lower_mark_eV": -6.7, "upper_mark_eV": -4.8}, "O 2p": {"electrons_per_atom": 5.1, "centre_eV": -3.87, "lower_mark_eV": -8.4, "upper_mark_eV": -2.4}, "Cl 3p": {"electrons_per_atom": 5.5, "centre_eV": -3.27, "lower_mark_eV": -5.3, "upper_mark_eV": -2.3}}, "states_at_the_fermi_level_per_eV_per_atom": 0.25, "mean_states_per_eV_per_atom_in_ranges_from_the_fermi_level": {"−1.5 to 0 eV": 0.042, "−0.3 to 0 eV": 0.15, "0 to 0.3 eV": 0.21, "0 to 1.5 eV": 0.12}, "shares_at_the_fermi_level_percent": {"Cl 3p": 61, "Sb 5s": 33, "the rest": 5}, "states_at_the_fermi_level_per_eV_per_atom_of_its_element": {"Sb 5s": 0.65, "Sb 5p": 0.006, "O 2p": 0.008, "Cl 3p": 0.24}}, "structure": {"cell": {"a": 7.147, "c": 17.942}, "sites": [["Rb", "2a", 0, 0, 0], ["Rb", "4d", 0, 0.5, 0.25], ["Sb", "4e", 0, 0, 0.3926], ["O", "2b", 0, 0, 0.5], ["Cl", "4e", 0, 0, 0.2532], ["Cl", "16m", 0.2436, 0.2436, 0.3837]], "relaxed_in": "r²SCAN+rVV10", "starting_structure": "a calculated one, made by putting other elements into a structure from the Materials Project or the Crystallography Open Database and relaxing it with the learned potential PET-OMat"}, "ground_state": {"method": "r²SCAN+rVV10", "program": "our DFT code", "energy_above_hull_meV_per_atom": 26, "magnetic_order": "none"}, "notes_on_the_results": {"notes": ["Within 1.5 eV of the Fermi level the density of states, per eV and atom and averaged over about 0.1 eV, is highest (0.32) at +0.90 eV. It stays above half of that from +0.73 to +1.08 eV. Unaveraged, it is under 0.002, as in a gap or a very light band, from about −1.97 to −0.77 eV.", "The remaining notes are on the crystal's structure and ground state.", "The ground state's Fermi level lies about 0.8 eV above a gap of about 1.2 eV, with 1 electron between them for every 16 atoms.", "By the formula's charges, its Sb has a partly filled s shell, so in the real crystal those ions may split into two valences and open a gap. In our tests BaBiO₃, SrBiO₃ and BiO₂ were metals with one Bi site, but had gaps in lower forms with two."]}, "run_times": {"this_property": ["Our DFT code, r²SCAN+rVV10 single point with density of states (16 atoms, 6×6×6 k-mesh, 10×10×10 k-mesh for the density of states): 20 s on 16 vCPUs (AMD EPYC)."]}}